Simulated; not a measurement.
{"formula": "Ba6O5F", "space_group": "C2/m", "property": "Bader charges", "method": {"name": "r²SCAN, with Bader's analysis of the density", "program": "our DFT code", "known_error": "In our tests on over 100 crystals, our DFT code's and VASP's mean charges of an element differed by 0.01 e in the median, and by about 0.3 e at most, in perchlorates, where our DFT code's match a calculation with all the electrons."}, "notes": ["A Bader charge is not an oxidation state: in a salt it's usually smaller, and in an alloy it also counts how the atoms share the space.", "Our own script averages the atoms' charges, and gives any maximum of the density on a bond between two like atoms of a non-metal or metalloid to those atoms.", "Electrons between the atoms, as in an electride, count as an atom's unless the density has a maximum there."], "values": {"mean_charges_e": {"Ba": 1.39, "O": -1.49, "F": -0.89}, "mean_basin_volumes_Å3": {"Ba": 25.6, "O": 17.1, "F": 15.3}}, "structure": {"cell": {"a": 6.778, "b": 11.761, "c": 6.774, "beta": 109.51}, "sites": [["Ba", "4i", 0.2412, 0, 0.7593], ["Ba", "8j", 0.2433, 0.1723, 0.2468], ["O", "2a", 0, 0, 0], ["O", "4g", 0, 0.3309, 0], ["O", "4h", 0, 0.1661, 0.5], ["F", "2d", 0, 0.5, 0.5]], "relaxed_in": "r²SCAN", "starting_structure": "a calculated one from the Alexandria database"}, "ground_state": {"method": "r²SCAN", "program": "our DFT code", "energy_above_hull_meV_per_atom": 24, "magnetic_order": "none"}, "notes_on_the_results": {"notes": ["The remaining notes are on the crystal's structure and ground state.", "The ground state's Fermi level lies about 0.7 eV above a gap of about 2.4 eV, with 1 electron between them for every 12 atoms."]}, "run_times": {"this_property": ["Our DFT code, r²SCAN single point with Bader charges (12 atoms, 360 k-points): 13 s on 16 vCPUs (AMD EPYC)."]}}